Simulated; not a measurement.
{"formula": "Ir2Zn3Sn2", "space_group": "P6_3/mmc", "property": "optical response and colour of a metal", "method": {"name": "r²SCAN", "program": "dft", "known_error": "In our tests on 21 metals, its reflectance near 633 nm missed the measured one by 4 percentage points in the median, but by 19 to 28 in copper, TiN and AuAl₂, and in an earlier test by 38 in VN."}, "notes": ["The spectrum is that of independent particles, without local fields or spin–orbit coupling. The free electrons' damping isn't calculated, but taken as 0.1 eV. The transitions between bands are smeared by 0.1 eV, and their lifetimes, which would smooth peaks and dips, are left out.", "A reflectance is a flat surface's at normal incidence, and the colour is that of its mirror reflection in daylight. They and ε are means over polarisations. The film is free-standing and has that mean ε, and the sunlight is AM1.5G. The sphere is far smaller than the wavelength, and a value for a range is a mean over photon energy. The dip is the lowest clear local minimum from 390 to 750 nm, and its place is only rough.", "The lowest plasmon is taken as the first energy at which ε₁ rises through zero with an ε₂ under 2, or under 5 if that zero is sharp. The strongest peak of energy loss can lie far higher. Over 8 eV ε₁ often grazes zero, so the plasmon can be many eV wide, and another zero could have counted. Its energy hasn't been tested against measurement."], "structure": {"cell": {"a": 4.288, "c": 15.52}, "sites": [["Ir", "2a", 0, 0, 0], ["Ir", "2c", "1/3", "2/3", 0.25], ["Zn", "2d", "1/3", "2/3", 0.75], ["Zn", "4e", 0, 0, 0.1682], ["Sn", "4f", "1/3", "2/3", 0.0731]], "relaxed_in": "r²SCAN", "starting_structure": "a calculated one, made by putting other elements into a structure from the Materials Project or the Crystallography Open Database and relaxing it with the learned potential PET-OMat"}, "values": {"unscreened_plasma_energy_of_free_electrons_eV": 5.42, "least_unscreened_plasma_energy_over_polarisations_eV": 4.15, "polarisation_of_plasmon_and_onset": "across c", "lowest_plasmon_eV": 16.35, "interband_onset_eV": null, "reflectance_percent": {"450 nm": 47, "550 nm": 42, "633 nm": 42, "650 nm": 44}, "permittivity_at_633_nm": {"ε1": -0.74, "ε2": 9.5}, "dip_in_reflectance": {"wavelength_nm": 580, "reflectance_percent": 39}, "interband_ε2": {"0.5 eV": 89, "0.75 eV": 42, "1 eV": 29, "1.25 eV": 15, "1.5 eV": 10, "2 eV": 9.2, "3 eV": 12, "5 eV": 8.2}, "plasmonic_quality_−ε1/ε2_at_633_nm": 0.08, "colour_CIELAB": {"L*": 71, "a*": 0, "b*": -5, "C*": 5}, "sunlight_absorbed_by_an_opaque_piece_percent": 38, "daylight_through_a_10_nm_film_percent": 36, "width_of_hyperbolic_range_eV": 0.0, "absorption_of_a_small_sphere_in_water_um2_per_um3": {"400 to 700 nm": 20, "700 to 1350 nm": 7.1}, "mean_interband_ε2_from_800_to_2500_nm": 31}, "ground_state": {"method": "r²SCAN", "program": "dft", "energy_above_hull_meV_per_atom": 7, "magnetic_order": "none"}, "notes_on_the_results": {"notes": ["The free electrons' plasma energy is 5.42 eV (6.0 across c and 4.1 along c). The plasmon is given for light polarised across c, where the crystal conducts best. That polarisation's ε₁ first rises through zero at 2.05 eV, but with an ε₂ of 11 that is too damped to count as a plasmon. The lowest zero that is sharp, or has little loss, is the plasmon at 16.35 eV.", "Up to 8 eV, the mean ε₂ of the transitions between bands has local peaks of 14 at 2.6 eV and 9.6 at 6.0 eV. For light polarised across c, the ε₂ of the transitions between bands is already over 1 at 0.3 eV, the lowest energy that is looked at, so no onset is given. A clear window, in which it stays under 1 just above the plasmon, is looked for only where the plasmon lies under 5 eV.", "At 633 nm, by axis, ε is −1.5 + 11i across c and 0.79 + 6.3i along c. Depending on the polarisation, it reflects 47% across c and 32% along c, a contrast of 15 points.", "Between 0.5 and 5 eV, a small sphere of it in water absorbs with its most prominent peak at 1.80 eV, where its cross-section for each volume is 24 μm² per μm³ and ε is −3.2 + 5.4i for the polarisation that absorbs most. By 5 eV that cross-section has risen further, to 49. The sphere's plasmon needs ε₁ near −3.5 and a small ε₂.", "From 2.71 eV to 4.28 eV, ε₁ is negative for one polarisation and positive for another, and that is the widest of several such stretches. But to count as hyperbolic it has to be larger in size than ε₂ in both, and no such range is 0.05 eV wide. Within that stretch it comes nearest at 3.68 eV, where ε is −2.2 + 8.9i across c and 2.6 + 7.5i along c."]}, "run_times": {"this_property": ["r²SCAN single point with independent-particle optics (14 atoms, 300 k-points, 195 bands, k·p interpolation between the k-points): 2.3 min on 4 vCPUs (AMD EPYC)."]}}